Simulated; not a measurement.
{"formula": "C17H14O7", "space_group": "P-1", "property": "refractive index and optical absorption", "method": {"name": "r²SCAN+rVV10 by independent particles, moved to HSE06's gap, without excitons, local fields, phonons or spin–orbit coupling", "program": "dft", "known_error": "In our tests on three crystals of molecules or rare-gas atoms the refractive index was 6 to 9% too high, partly because their relaxed cells are denser than the measured ones."}, "notes": ["Local fields, which are strong in a molecule or a molecular ion, would lower the index most along its bonds, and can halve the birefringence, though they hardly changed a carbonate's.", "The onsets rest on HSE06's gap, which is too narrow in such crystals, and leave out excitons, which lower a real edge and so take back much of that error, or reverse it. In our two tests, that gap lay 0.3 and 0.4 eV above the measured edge of absorption.", "The remaining notes are on the crystal's structure and ground state.", "In a crystal of molecules, the gap in r²SCAN+rVV10 was typically 35 to 45% narrower than by G₀W₀ in our tests."], "values": {"refractive_index_at_long_wavelengths": 1.9, "electronic_permittivity": 3.62, "refractive_index_at_589_nm": 2.07, "refractive_index_at_589_nm_by_polarisation": {"at 45° from c": 1.52, "nearly perpendicular to the ac plane": 2.06, "at 31° from a": 2.52}, "birefringence_at_long_wavelengths": 0.684, "birefringence_at_589_nm": 1.006, "abbe_number": null, "onset_of_direct_absorption_at_1_per_μm_eV": 2.72, "onset_above_band_gap_eV": 0.03, "onset_of_direct_absorption_at_10_per_μm_eV": 2.75, "direct_absorption_at_589_nm_per_μm": 0, "efficiency_of_an_ideal_solar_cell_0.5_μm_thick_by_direct_absorption_percent": 8.3}, "structure": {"cell": {"a": 6.554, "b": 8.432, "c": 13.538, "alpha": 101.32, "beta": 104.64, "gamma": 96.89}, "sites": [["C", "2i", 0.0103, 0.0301, 0.3182], ["C", "2i", 0.0165, 0.808, 0.6523], ["C", "2i", 0.0734, 0.262, 0.6912], ["C", "2i", 0.0737, 0.7159, 0.2468], ["C", "2i", 0.1044, 0.0988, 0.6558], ["C", "2i", 0.1229, 0.252, 0.0367], ["C", "2i", 0.1611, 0.7754, 0.594], ["C", "2i", 0.188, 0.848, 0.2272], ["C", "2i", 0.251, 0.0617, 0.5972], ["C", "2i", 0.2771, 0.9014, 0.5657], ["C", "2i", 0.3123, 0.3642, 0.3698], ["C", "2i", 0.3199, 0.1313, 0.9266], ["C", "2i", 0.3527, 0.8508, 0.173], ["C", "2i", 0.3814, 0.9879, 0.8809], ["C", "2i", 0.4216, 0.2836, 0.9218], ["C", "2i", 0.4174, 0.7081, 0.1278], ["C", "2i", 0.458, 0.0032, 0.1674], ["H", "2i", 0.0046, 0.2064, 0.0727], ["H", "2i", 0.0228, 0.4891, 0.244], ["H", "2i", 0.0601, 0.3368, 0.9901], ["H", "2i", 0.1314, 0.548, 0.6004], ["H", "2i", 0.2698, 0.3154, 0.0979], ["H", "2i", 0.3022, 0.8702, 0.8855], ["H", "2i", 0.3346, 0.4282, 0.451], ["H", "2i", 0.3429, 0.5896, 0.1323], ["H", "2i", 0.3206, 0.2868, 0.6041], ["H", "2i", 0.3779, 0.4467, 0.3284], ["H", "2i", 0.3873, 0.8719, 0.5201], ["H", "2i", 0.3892, 0.2567, 0.3671], ["H", "2i", 0.3723, 0.3957, 0.954], ["H", "2i", 0.4122, 0.1155, 0.2016], ["O", "2i", 0.0858, 0.3162, 0.3159], ["O", "2i", 0.0955, 0.5601, 0.2094], ["O", "2i", 0.1512, 0.0019, 0.2623], ["O", "2i", 0.1626, 0.1102, 0.9729], ["O", "2i", 0.1707, 0.3862, 0.6712], ["O", "2i", 0.1959, 0.622, 0.5646], ["O", "2i", 0.3658, 0.1845, 0.5735]], "relaxed_in": "r²SCAN+rVV10", "starting_structure": "a measured one from the Crystallography Open Database"}, "ground_state": {"method": "r²SCAN+rVV10", "program": "dft", "energy_above_hull_meV_per_atom": 260, "magnetic_order": "none"}, "notes_on_the_results": {"notes": ["Every transition is moved up by 0.64 eV, which makes the least direct gap 2.72 eV, as in HSE06. The band gap in HSE06 is 2.69 eV, and without phonons nothing is absorbed between the two.", "The transition across r²SCAN+rVV10's least direct gap, at Γ, is weak: its Kane energy 2|p|²/m is 0.97 eV, as a mean over polarisations. The first transition at that point whose mean Kane energy is 1 eV or more lies 0.31 eV higher. But absorption is strong just above that gap, so the transition across the least direct gap doesn't describe the edge.", "Some polarisation reaches 1 per μm at 2.72 eV, and each has done so by 3.62 eV. But they don't all reach it at once until 3.81 eV.", "Up to 10 eV, the mean ε₂, smoothed by 0.1 eV, has 6 peaks, of which the lowest in energy and the most prominent are 4.0 at 3.0 eV, 2.8 at 4.9 eV, 3.1 at 5.8 eV and 1.6 at 7.3 eV.", "The mean index rises by 0.2767 from 656 to 486 nm, for an Abbe number of 3.9, which doesn't count, since the crystal absorbs at or near those wavelengths.", "Sunlight (AM1.5G) offers 4.1 mA/cm² above the band gap of 2.69 eV, of which a film 500 nm thick on a mirror, with no reflection at its front, absorbs 3.8. With only the radiative loss of a perfect absorber with that gap, a film's efficiency would be 8.3%."]}, "run_times": {"this_property": ["HSE06 single point with band energies (76 atoms, 18 k-points, bands at 6 k-points): 43 s on 32 vCPUs (AMD EPYC).", "r²SCAN+rVV10 single point with independent-particle optics (76 atoms, 30 k-points, 299 bands, k·p interpolation between the k-points): 70 s on 16 vCPUs (Intel Xeon).", "r²SCAN+rVV10 single point with independent-particle optics (76 atoms, 30 k-points, 1 k-point for the optics, 97 empty bands): 61 s on 16 vCPUs (Intel Xeon).", "Together these used 58 vCPU-minutes."]}}